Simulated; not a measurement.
{"formula": "In4PbBi3", "space_group": "I4/mcm", "property": "Bader charges", "method": {"name": "r²SCAN+rVV10, with Bader's analysis of the density", "program": "our DFT code", "known_error": "In our tests on over 100 crystals, our DFT code's and VASP's mean charges of an element differed by 0.01 e in the median, and by about 0.3 e at most, in perchlorates, where our DFT code's match a calculation with all the electrons."}, "notes": ["A Bader charge is not an oxidation state: in a salt it's usually smaller, and in an alloy it also counts how the atoms share the space.", "Our own script averages the atoms' charges, and gives any maximum of the density on a bond between two like atoms of a non-metal or metalloid to those atoms.", "Electrons between the atoms, as in an electride, count as an atom's unless the density has a maximum there.", "The values leave out spin–orbit coupling."], "structure": {"cell": {"a": 8.423, "c": 13.114}, "sites": [["In", "16l", 0.1468, 0.6468, 0.1666], ["Pb", "4c", 0, 0, 0], ["Bi", "4a", 0, 0, 0.25], ["Bi", "8h", 0.3537, 0.8537, 0]], "relaxed_in": "r²SCAN+rVV10", "starting_structure": "a calculated one from the Materials Project"}, "values": {"mean_charges_e": {"In": 0.18, "Pb": 0.29, "Bi": -0.34}, "mean_basin_volumes_Å3": {"In": 26.4, "Pb": 27.4, "Bi": 33.2}}, "ground_state": {"method": "r²SCAN+rVV10", "program": "our DFT code", "energy_above_hull_meV_per_atom": 53, "magnetic_order": "none"}, "run_times": {"this_property": ["Our DFT code, r²SCAN+rVV10 single point with Bader charges (16 atoms, 200 k-points): 20 s on 16 vCPUs (AMD EPYC)."]}}